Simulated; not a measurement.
{"material": "amorphous La₀.₈Hf₀.₂O₁.₆ on InGaP₂", "family": "amorphous insulators on silicon, germanium and other cubic channels", "design": {"channel": "InGaP2", "host": "La", "guest": "Hf", "share": 0.2, "nitrogen": 0}, "what": "one cell of amorphous La₀.₈Hf₀.₂O₁.₆", "formula": "Hf7La28O56", "method": "Quenched from the melt with the learned potential PET-MAD, which also gave the vibrations, and relaxed with its cell in r²SCAN (our DFT code). The gap with vibrations is from one snapshot, so its difference from the gap at rest is noisy. A gap is at Γ. It passes over one filled level for every 20 anions, and up to as many empty ones that are spread over fewer than ten atoms. The optical permittivity is from r²SCAN in VASP.", "check_against_measurements": {"summary": "This method failed its check, against internal photoemission from one group on 12 channels and photoemission from seven groups on silicon. Between channels, a change in the insulator's conduction edge over the channel's valence edge was 0.68 eV off (root mean square), where 0.5 was allowed and predicting no change gives 0.70. A change of insulator was 0.69 eV off for electrons, against 0.64, and 0.87 for holes, against 0.92. Without silica, both were about twice as far off as predicting no change. Against internal photoemission, the conduction edges of insulators other than silica lay 0.5 eV too low on silicon, on average, and 0.5 eV too high on germanium. Barriers for holes were 0.7 eV too high on average, and Al₂O₃'s and HfO₂'s on silicon 0.9 to 2.3 eV too high. Nine of the alloy channels weren't compared, SiGe among them. The channel's gap, which the barrier for electrons subtracts, is unchecked, as are the density, the permittivity and the bonds.", "properties": {}}, "caveats": ["By our own rule, a cell is partly crystallised if its cations' strongest Bragg peak is over half a perfect crystal's. Glassy ones have 0.15 to 0.4 of it, and some lie between.", "The hybrid's gaps of these glasses can miss those of real films by about 2 eV either way. Silica's is 9.9 eV against a measured 8.9 (Afanas'ev and Stesmans, 2000)."], "quench_ps": 14.1, "partly_crystallised": true, "density_g_cm3": 6.679, "optical_permittivity_zz": 4.196, "gap_ev": {"r2scan": 3.951, "hse06": 4.953, "dielectric_dependent_pbe0": 5.594, "dielectric_dependent_pbe0_with_vibrations": 5.372}, "cations": {"Hf": {"anions_around": 5.571, "median_bond_angstrom": 2.085}, "La": {"anions_around": 6.5, "median_bond_angstrom": 2.463}}, "largest_force_left_ev_angstrom": 0.038, "structure_from_learned_potential": {"lattice_angstrom": [[11.434, 0.0, 0.0], [0.0, 11.434, 0.0], [0.0, 0.0, 11.434]], "sites_fractional": [["O", 0.8761, 0.8702, 0.7243], ["O", 0.9132, 0.894, 0.3029], ["O", 0.5177, 0.4608, 0.6517], ["La", 0.6894, 0.5936, 0.2628], ["O", 0.3901, 0.7235, 0.5959], ["La", 0.9564, 0.4392, 0.4161], ["La", 0.7771, 0.901, 0.4596], ["La", 0.9812, 0.7199, 0.1948], ["O", 0.4737, 0.9658, 0.8087], ["O", 0.3704, 0.7142, 0.3476], ["O", 0.4561, 0.9228, 0.4704], ["O", 0.0764, 0.107, 0.1945], ["O", 0.5071, 0.93, 0.1386], ["Hf", 0.5155, 0.3428, 0.785], ["La", 0.0029, 0.6894, 0.67], ["O", 0.08, 0.9579, 0.8511], ["O", 0.8572, 0.3646, 0.9214], ["O", 0.8516, 0.5562, 0.7359], ["O", 0.882, 0.6124, 0.3482], ["La", 0.4302, 0.0612, 0.9983], ["La", 0.3134, 0.5502, 0.657], ["O", 0.4524, 0.2504, 0.9249], ["O", 0.7867, 0.7108, 0.1127], ["La", 0.0028, 0.3428, 0.0705], ["O", 0.8686, 0.0895, 0.4834], ["O", 0.9734, 0.1446, 0.9731], ["O", 0.6352, 0.7858, 0.3291], ["La", 0.2525, 0.2432, 0.2111], ["O", 0.4011, 0.3945, 0.2566], ["O", 0.6527, 0.7648, 0.5796], ["Hf", 0.0509, 0.0003, 0.3282], ["O", 0.2686, 0.9835, 0.6544], ["O", 0.3648, 0.708, 0.9579], ["O", 0.815, 0.3487, 0.5477], ["O", 0.2587, 0.9311, 0.0149], ["La", 0.3378, 0.7982, 0.1553], ["La", 0.282, 0.8582, 0.816], ["O", 0.581, 0.5769, 0.4426], ["O", 0.5445, 0.5723, 0.093], ["O", 0.6868, 0.1911, 0.0946], ["La", 0.0282, 0.0398, 0.6487], ["La", 0.7647, 0.2145, 0.2872], ["O", 0.9755, 0.5452, 0.0672], ["O", 0.323, 0.4539, 0.4859], ["La", 0.2175, 0.2701, 0.5229], ["La", 0.5081, 0.372, 0.4369], ["La", 0.1623, 0.5863, 0.9647], ["O", 0.7007, 0.0171, 0.3023], ["O", 0.2061, 0.405, 0.0909], ["La", 0.2499, 0.8607, 0.4913], ["Hf", 0.9291, 0.8743, 0.8957], ["La", 0.2641, 0.5251, 0.2967], ["O", 0.6196, 0.6752, 0.8319], ["La", 0.5041, 0.055, 0.3234], ["La", 0.8121, 0.568, 0.9411], ["Hf", 0.1005, 0.0346, 0.0264], ["O", 0.3775, 0.1839, 0.4345], ["O", 0.6324, 0.2278, 0.7278], ["La", 0.4569, 0.0791, 0.6274], ["O", 0.9102, 0.3384, 0.2467], ["Hf", 0.4975, 0.5937, 0.9289], ["La", 0.9567, 0.3676, 0.7271], ["O", 0.8707, 0.1683, 0.721], ["La", 0.2431, 0.2894, 0.8596], ["Hf", 0.5113, 0.7441, 0.4562], ["La", 0.5383, 0.348, 0.1028], ["La", 0.6793, 0.5701, 0.6342], ["O", 0.2302, 0.1589, 0.0126], ["O", 0.1232, 0.0832, 0.462], ["O", 0.1831, 0.6653, 0.1575], ["La", 0.6562, 0.8732, 0.7616], ["O", 0.9675, 0.7083, 0.8895], ["La", 0.7788, 0.1744, 0.9126], ["O", 0.1154, 0.2294, 0.6966], ["O", 0.6672, 0.0162, 0.6134], ["O", 0.648, 0.3854, 0.2741], ["O", 0.0681, 0.5014, 0.5878], ["Hf", 0.7508, 0.1795, 0.5874], ["O", 0.4345, 0.1707, 0.1692], ["O", 0.6241, 0.1988, 0.456], ["O", 0.3731, 0.2681, 0.6913], ["O", 0.0978, 0.4252, 0.865], ["O", 0.608, 0.4421, 0.9009], ["O", 0.3756, 0.4805, 0.8537], ["O", 0.1421, 0.3648, 0.3495], ["La", 0.714, 0.8988, 0.142], ["O", 0.1813, 0.8962, 0.2924], ["O", 0.0527, 0.8485, 0.5401], ["O", 0.9911, 0.8966, 0.065], ["O", 0.1851, 0.6867, 0.7599], ["O", 0.7665, 0.9438, 0.9351]]}, "structure_after_r2scan": {"lattice_angstrom": [[11.522, 0.061, 0.292], [0.061, 11.522, -0.152], [0.292, -0.152, 11.312]], "sites_fractional": [["O", 0.891, 0.8664, 0.7317], ["O", 0.941, 0.8709, 0.3517], ["O", 0.554, 0.4722, 0.6505], ["La", 0.671, 0.5825, 0.2583], ["O", 0.4018, 0.7509, 0.6218], ["La", 0.9592, 0.4336, 0.3949], ["La", 0.7542, 0.9057, 0.4338], ["La", 0.9646, 0.7157, 0.2007], ["O", 0.4973, 0.9665, 0.8083], ["O", 0.3574, 0.7345, 0.3686], ["O", 0.4818, 0.9335, 0.4734], ["O", 0.0619, 0.1113, 0.1969], ["O", 0.4763, 0.9272, 0.1367], ["Hf", 0.5296, 0.3574, 0.7835], ["La", 0.0189, 0.6851, 0.6795], ["O", 0.0835, 0.9416, 0.8602], ["O", 0.8535, 0.3557, 0.9086], ["O", 0.8388, 0.5645, 0.7315], ["O", 0.8408, 0.5987, 0.3719], ["La", 0.4146, 0.0576, 0.9873], ["La", 0.3491, 0.5636, 0.6638], ["O", 0.4576, 0.2485, 0.9117], ["O", 0.7794, 0.696, 0.116], ["La", 0.9974, 0.3356, 0.0467], ["O", 0.8708, 0.0972, 0.4327], ["O", 0.9604, 0.1236, 0.9628], ["O", 0.6215, 0.7789, 0.3191], ["La", 0.2384, 0.2517, 0.1993], ["O", 0.3957, 0.3836, 0.2661], ["O", 0.6602, 0.757, 0.5675], ["Hf", 0.034, 0.0168, 0.3416], ["O", 0.2884, 0.0163, 0.6742], ["O", 0.3503, 0.7076, 0.9663], ["O", 0.8171, 0.3502, 0.5335], ["O", 0.2502, 0.934, 0.0149], ["La", 0.3078, 0.8065, 0.1621], ["La", 0.2809, 0.8501, 0.7968], ["O", 0.5511, 0.5767, 0.4349], ["O", 0.5042, 0.5766, 0.1212], ["O", 0.677, 0.1976, 0.0764], ["La", 0.0478, 0.0407, 0.6816], ["La", 0.7641, 0.2028, 0.262], ["O", 0.967, 0.5352, 0.0736], ["O", 0.3227, 0.4569, 0.4987], ["La", 0.2242, 0.2721, 0.5256], ["La", 0.5087, 0.3614, 0.4423], ["La", 0.1592, 0.583, 0.9718], ["O", 0.6982, 0.0015, 0.2601], ["O", 0.2107, 0.3986, 0.068], ["La", 0.264, 0.9072, 0.4862], ["Hf", 0.9279, 0.8691, 0.9062], ["La", 0.283, 0.5356, 0.3138], ["O", 0.6208, 0.7064, 0.9031], ["La", 0.5006, 0.0578, 0.3093], ["La", 0.8058, 0.5638, 0.9373], ["Hf", 0.0937, 0.0303, 0.0308], ["O", 0.38, 0.1733, 0.4425], ["O", 0.6441, 0.2364, 0.7164], ["La", 0.4787, 0.0876, 0.636], ["O", 0.9122, 0.3245, 0.2318], ["Hf", 0.4913, 0.6027, 0.9526], ["La", 0.9595, 0.3703, 0.7175], ["O", 0.8814, 0.1701, 0.6984], ["La", 0.2527, 0.3, 0.8558], ["Hf", 0.507, 0.75, 0.4624], ["La", 0.5283, 0.342, 0.0995], ["La", 0.7216, 0.5581, 0.5755], ["O", 0.2124, 0.1605, 0.9986], ["O", 0.1168, 0.0783, 0.4797], ["O", 0.1649, 0.6583, 0.1832], ["La", 0.6679, 0.859, 0.7557], ["O", 0.9646, 0.7032, 0.8967], ["La", 0.773, 0.1639, 0.896], ["O", 0.1243, 0.2352, 0.7022], ["O", 0.6932, 0.0165, 0.613], ["O", 0.6413, 0.3744, 0.272], ["O", 0.0431, 0.4995, 0.574], ["Hf", 0.7643, 0.1793, 0.5704], ["O", 0.4216, 0.1686, 0.1603], ["O", 0.6297, 0.1859, 0.4485], ["O", 0.393, 0.2918, 0.6814], ["O", 0.0938, 0.43, 0.8572], ["O", 0.6047, 0.4524, 0.9185], ["O", 0.3883, 0.4857, 0.8531], ["O", 0.1508, 0.3699, 0.3509], ["La", 0.6679, 0.8631, 0.1103], ["O", 0.1837, 0.9262, 0.2964], ["O", 0.1274, 0.8431, 0.6139], ["O", 0.9856, 0.8904, 0.0786], ["O", 0.1952, 0.6647, 0.7729], ["O", 0.7629, 0.9381, 0.9349]]}, "run_times": ["r²SCAN and HSE06 on the channel's crystal in our DFT code (8 atoms): 85 s on 16 vCPUs (Intel Xeon).", "melt, quench and vibrations of the glass with PET-MAD, 6 runs (91 atoms): 1,328 to 1,493 s each on 4 vCPUs (AMD EPYC).", "r²SCAN relaxation of the glass in our DFT code, 6 runs (91 atoms): 168 to 348 s each on 16 vCPUs (AMD EPYC, Intel Xeon).", "levels of the glass in our DFT code, once with HSE06 and twice with dielectric-dependent PBE0, 6 runs (91 atoms): 283 to 843 s each on 16 vCPUs (AMD EPYC, Intel Xeon).", "melt and quench of the insulator on the channel with PET-MAD, 10 runs (217 atoms): 560 to 1,359 s each on 16 vCPUs (AMD EPYC, Intel Xeon).", "r²SCAN relaxation of the stack in our DFT code, 10 runs (217 atoms): 222 to 505 s each on 16 vCPUs (AMD EPYC, Intel Xeon)."]}